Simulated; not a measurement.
{"formula": "Ag6Zn3F14", "space_group": "P3", "property": "electric field gradients and quadrupole couplings", "method": {"name": "r²SCAN", "program": "dft", "known_error": "In our tests on 74 crystals, none a known magnet or with a U, 83 quadrupole couplings lay typically 10% from the measured ones, but small ones can be far off, and in four salts with nearly degenerate d orbitals Fe's Mössbauer splittings were mostly 1.6 to 3 times too large."}, "notes": ["The gradients are for atoms at rest. Vzz is the tensor's principal value of largest size. A coupling is the size of eQVzz/h, for the isotope's tabulated quadrupole moment Q (Stone, IAEA, INDC(NDS)-0833, 2021). A site's number counts its element's sites in the structure's order.", "The gradients are those of the magnetic state, whose order, uneven filling of the orbitals or slight distortion can give a site a gradient or an asymmetry that the structure's symmetry forbids. Where it makes a site's atoms differ, the largest is given. An NQR line leaves out the hyperfine field of that order, which would split it.", "The remaining notes are on the crystal's structure and ground state.", "r²SCAN can choose the wrong magnetic order, or give one to a crystal that really has none."], "caution": "Some of these results are doubtful; see the notes after them.", "structure": {"cell": {"a": 8.191, "c": 5.276}, "sites": [["Ag", "3d", 0.028, 0.4634, 0], ["Ag", "3d", 0.3033, 0.2124, 0.4472], ["Zn", "1a", 0, 0, 0.9923], ["Zn", "1b", "1/3", "2/3", 0.543], ["Zn", "1c", "2/3", "1/3", 0.7037], ["F", "1a", 0, 0, 0.6382], ["F", "1b", "1/3", "2/3", 0.1806], ["F", "3d", 0.0836, 0.2327, 0.1765], ["F", "3d", 0.1838, 0.7577, 0.6972], ["F", "3d", 0.4378, 0.2513, 0.9289], ["F", "3d", 0.5152, 0.1071, 0.4732]], "relaxed_in": "r²SCAN", "starting_structure": "a calculated one from the Alexandria database"}, "values": {"sites": {"Ag1": {"Vzz_1e21_V_per_m2": -6.96, "asymmetry": 0.66}, "Ag2": {"Vzz_1e21_V_per_m2": -8.17, "asymmetry": 0.82}, "Zn1": {"Vzz_1e21_V_per_m2": -4.37, "asymmetry": 0.0, "Vzz_axis": "along c (towards a neighbouring F)", "isotope": "67Zn", "quadrupole_coupling_size_MHz": 12.9, "highest_NQR_line_MHz": 3.86}, "Zn2": {"Vzz_1e21_V_per_m2": -0.47, "asymmetry": 0.0, "Vzz_axis": "along c (towards a neighbouring F)", "isotope": "67Zn", "quadrupole_coupling_size_MHz": 1.4, "highest_NQR_line_MHz": 0.42}, "Zn3": {"Vzz_1e21_V_per_m2": -0.76, "asymmetry": 0.0, "Vzz_axis": "along c", "isotope": "67Zn", "quadrupole_coupling_size_MHz": 2.24, "highest_NQR_line_MHz": 0.671}, "F1": {"Vzz_1e21_V_per_m2": 6.64, "asymmetry": 0.0}, "F2": {"Vzz_1e21_V_per_m2": 4.79, "asymmetry": 0.0}, "F3": {"Vzz_1e21_V_per_m2": -4.76, "asymmetry": 0.92}, "F4": {"Vzz_1e21_V_per_m2": 4.94, "asymmetry": 0.9}, "F5": {"Vzz_1e21_V_per_m2": -7.13, "asymmetry": 0.9}, "F6": {"Vzz_1e21_V_per_m2": -8.55, "asymmetry": 0.8}}}, "ground_state": {"method": "r²SCAN", "program": "dft", "energy_above_hull_meV_per_atom": 74, "magnetic_order": "ferrimagnetic", "kind_of_order_is_decided_in_this_method": false}, "notes_on_the_results": {"notes": ["Where the asymmetry is near 1, Vzz's sign and axis say little.", "The remaining notes are on the crystal's structure and ground state.", "The magnetic order is undecided, since the lowest states are too close to rank with confidence.", "In r²SCAN, a gap as narrow as this crystal's is often half the real one, or less."]}, "run_times": {"this_property": ["r²SCAN single point with electric field gradients (23 atoms, 162 k-points, spin-polarised): 53 s on 16 vCPUs (AMD EPYC)."]}}